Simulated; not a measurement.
{"formula": "YScPd2Sb2", "space_group": "Pm", "property": "electric field gradients and quadrupole couplings", "method": {"name": "r²SCAN", "program": "dft", "known_error": "In our tests on 74 crystals, 83 quadrupole couplings of various elements lay typically 10% from the measured ones, and within 25% four times in five, though small ones can be far off."}, "notes": ["The gradients are for atoms at rest. Vzz is the tensor's principal value of largest size. A coupling is the size of eQVzz/h, for the isotope's tabulated quadrupole moment Q (Stone, IAEA, INDC(NDS)-0833, 2021). A site's number counts its element's sites in the structure's order.", "Spin–orbit coupling is left out, which can move the gradients at and beside Sb. In our tests it moved some heavy elements' by next to nothing, and Bi's in Bi₂Se₃ by over half."], "caution": "Some of these results are doubtful; see the notes after them.", "structure": {"cell": {"a": 9.141, "b": 4.568, "c": 13.704, "beta": 109.43}, "sites": [["Y", "1a", 0, 0, 0], ["Y", "1a", 0.2501, 0, 0.4977], ["Y", "1a", 0.5021, 0, 0.9999], ["Y", "1b", 0.1239, 0.5, 0.7468], ["Sc", "1a", 0.7475, 0, 0.4961], ["Sc", "1b", 0.3764, 0.5, 0.2498], ["Sc", "1b", 0.6258, 0.5, 0.7464], ["Sc", "1b", 0.8751, 0.5, 0.2504], ["Pd", "1a", 0.1868, 0, 0.8734], ["Pd", "1a", 0.4413, 0, 0.3701], ["Pd", "1a", 0.6862, 0, 0.8671], ["Pd", "1a", 0.9303, 0, 0.3711], ["Pd", "1b", 0.0656, 0.5, 0.1323], ["Pd", "1b", 0.3227, 0.5, 0.6255], ["Pd", "1b", 0.568, 0.5, 0.1317], ["Pd", "1b", 0.8042, 0.5, 0.6183], ["Sb", "1a", 0.1257, 0, 0.251], ["Sb", "1a", 0.3794, 0, 0.7483], ["Sb", "1a", 0.6265, 0, 0.2506], ["Sb", "1a", 0.8687, 0, 0.7432], ["Sb", "1b", 0.2524, 0.5, 0.0034], ["Sb", "1b", 0.5023, 0.5, 0.4949], ["Sb", "1b", 0.7508, 0.5, 0.9987], ["Sb", "1b", 0.9941, 0.5, 0.4957]], "relaxed_in": "r²SCAN", "starting_structure": "a calculated one from the Open Quantum Materials Database"}, "values": {"sites": {"Y1": {"Vzz_1e21_V_per_m2": -0.23, "asymmetry": 0.46}, "Y2": {"Vzz_1e21_V_per_m2": -1.16, "asymmetry": 0.04}, "Y3": {"Vzz_1e21_V_per_m2": -0.47, "asymmetry": 0.47}, "Y4": {"Vzz_1e21_V_per_m2": 0.6, "asymmetry": 0.06}, "Sc1": {"Vzz_1e21_V_per_m2": -0.23, "asymmetry": 0.31, "isotope": "45Sc", "quadrupole_coupling_size_MHz": 1.23, "highest_NQR_line_MHz": 0.261}, "Sc2": {"Vzz_1e21_V_per_m2": -0.096, "asymmetry": 0.68, "isotope": "45Sc", "quadrupole_coupling_size_MHz": 0.512, "highest_NQR_line_MHz": 0.104}, "Sc3": {"Vzz_1e21_V_per_m2": 0.43, "asymmetry": 0.17, "isotope": "45Sc", "quadrupole_coupling_size_MHz": 2.29, "highest_NQR_line_MHz": 0.49}, "Sc4": {"Vzz_1e21_V_per_m2": 0.28, "asymmetry": 0.7, "isotope": "45Sc", "quadrupole_coupling_size_MHz": 1.51, "highest_NQR_line_MHz": 0.307}, "Pd1": {"Vzz_1e21_V_per_m2": null}, "Pd2": {"Vzz_1e21_V_per_m2": null}, "Pd3": {"Vzz_1e21_V_per_m2": null}, "Pd4": {"Vzz_1e21_V_per_m2": null}, "Pd5": {"Vzz_1e21_V_per_m2": null}, "Pd6": {"Vzz_1e21_V_per_m2": null}, "Pd7": {"Vzz_1e21_V_per_m2": null}, "Pd8": {"Vzz_1e21_V_per_m2": null}, "Sb1": {"Vzz_1e21_V_per_m2": -6.37, "asymmetry": 0.32, "Vzz_axis": "at 56° to its shortest bond (to Pd)", "isotope": "121Sb", "quadrupole_coupling_size_MHz": 83.6, "highest_NQR_line_MHz": 24.6}, "Sb2": {"Vzz_1e21_V_per_m2": -3.33, "asymmetry": 0.19, "Vzz_axis": "at 34° to its shortest bond (to Pd)", "isotope": "121Sb", "quadrupole_coupling_size_MHz": 43.7, "highest_NQR_line_MHz": 13.0}, "Sb3": {"Vzz_1e21_V_per_m2": -3.27, "asymmetry": 0.61, "Vzz_axis": "at 54° to its shortest bond (to Pd)", "isotope": "121Sb", "quadrupole_coupling_size_MHz": 43.0, "highest_NQR_line_MHz": 12.1}, "Sb4": {"Vzz_1e21_V_per_m2": 2.2, "asymmetry": 0.43, "Vzz_axis": "at 89° to its shortest bond (to Pd)", "isotope": "121Sb", "quadrupole_coupling_size_MHz": 28.9, "highest_NQR_line_MHz": 8.38}, "Sb5": {"Vzz_1e21_V_per_m2": 3.45, "asymmetry": 0.08, "Vzz_axis": "at 54° to its shortest bond (to Pd)", "isotope": "121Sb", "quadrupole_coupling_size_MHz": 45.4, "highest_NQR_line_MHz": 13.6}, "Sb6": {"Vzz_1e21_V_per_m2": 2.76, "asymmetry": 0.83, "Vzz_axis": "along c", "isotope": "121Sb", "quadrupole_coupling_size_MHz": 36.2, "highest_NQR_line_MHz": 9.86}, "Sb7": {"Vzz_1e21_V_per_m2": 6.78, "asymmetry": 0.03, "Vzz_axis": "at 53° to its shortest bond (to Pd)", "isotope": "121Sb", "quadrupole_coupling_size_MHz": 89.1, "highest_NQR_line_MHz": 26.7}, "Sb8": {"Vzz_1e21_V_per_m2": 2.46, "asymmetry": 0.52, "Vzz_axis": "towards a neighbouring Pd", "isotope": "121Sb", "quadrupole_coupling_size_MHz": 32.2, "highest_NQR_line_MHz": 9.23}}}, "ground_state": {"method": "r²SCAN", "program": "dft", "energy_above_hull_meV_per_atom": 11, "magnetic_order": "none"}, "notes_on_the_results": {"notes": ["In 10²¹ V/m², Vzz comes out as +0.45 (asymmetry 0.76) at Pd1, −2.1 (asymmetry 0.07) at Pd2, −2.98 (asymmetry 0.92) at Pd3, −2.23 (asymmetry 0.18) at Pd4, −3.18 (asymmetry 0.90) at Pd5, +3.72 (asymmetry 0.10) at Pd6, −3.38 (asymmetry 0.83) at Pd7 and −1.84 (asymmetry 0.06) at Pd8. That isn't given as a value, since it's what is left of large parts that cancel, on which our codes have disagreed.", "By Löwdin's projections, Sb1's p orbital along the axis of Vzz holds 1.31 electrons, and the two across it 1.29 each on average; Sb5's p orbital along the axis of Vzz holds 1.28 electrons, and the two across it 1.29 each on average; Sb7's p orbital along the axis of Vzz holds 1.28 electrons, and the two across it 1.30 each on average. These counts move charge from anions to cations, so they compare only between sites with like neighbours, and to about 0.03 electron. In our tests an imbalance of under 0.2 electron followed the gradient poorly.", "Where the asymmetry is near 1, Vzz's sign and axis say little.", "The remaining notes are on the crystal's structure and ground state.", "The ground state's band edges weren't searched for again with spin–orbit coupling, so its gap with that may be too wide.", "Without spin–orbit coupling, a narrow gap in r²SCAN of a compound of Sb, Te, Hg or Tl can be too wide as well as too narrow."]}, "run_times": {"this_property": ["r²SCAN single point with electric field gradients (24 atoms, 80 k-points): 19 s on 16 vCPUs (AMD EPYC).", "r²SCAN single point (24 atoms, 80 k-points): 76 s on 16 vCPUs (Intel Xeon).", "Together these used 25 vCPU-minutes."]}}